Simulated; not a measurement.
{"formula": "Sr4InSi", "space_group": "C2/c", "property": "magnetic moments under pressure", "method": {"name": "r²SCAN, from cells of slightly less and more volume with the shape and atoms relaxed, at 0 K", "program": "dft", "known_error": "In our tests of r²SCAN on three strongly magnetic metals, the net moment's fall with pressure was within 12% of the measured one in two of them, but three times too small in YFe₂, and in 29 crystals whose d ln m/d ln V was 1 or more, another meta-GGA found no magnetic order in half, and typically differed by a factor of two in the rest."}, "caution": "Some of these results are doubtful; see the notes after them.", "structure": {"cell": {"a": 9.482, "b": 14.61, "c": 6.903, "beta": 105.87}, "sites": [["Sr", "8f", 0.1089, 0.1682, 0.0394], ["Sr", "8f", 0.2076, 0.429, 0.4072], ["In", "4e", 0, 0.6356, 0.25], ["Si", "4e", 0, 0.0011, 0.25]], "relaxed_in": "r²SCAN", "starting_structure": "a calculated one from the Alexandria database"}, "values": {"log_moment_slope_with_log_volume": null, "hydrostatic_bulk_modulus_GPa": 19.2}, "ground_state": {"method": "r²SCAN", "program": "dft", "energy_above_hull_meV_per_atom": 65, "magnetic_order": "ferromagnetic", "kind_of_order_is_decided_in_this_method": false}, "notes_on_the_results": {"notes": ["With 2% less and more volume (steps of 0.02 in ln V), and the shape and atoms relaxed, in the same magnetic order, the pressure changes by +0.37 and −0.40 GPa, which is a bulk modulus of 19.2 GPa. Each 1% of volume changes a by 0.06%, b by 0.20% and c by 0.64%, and the angles too.", "The integral of the spin density's size, which is 0.10 μB per atom, changes by −11.59% when squeezed and by +6.27% when stretched. Those make no single slope, as where the spin state changes. The squeezed side alone gives a d ln m/d ln V of 5.79 and the stretched side 3.13, and neither counts as a result.", "Its elastic constants didn't settle whether the structure is mechanically stable, and these results are for it with its symmetry kept.", "The remaining notes are on the crystal's structure and ground state.", "The magnetic order is undecided, since a rougher run with opposed spins, which are slight within the atomic spheres, ended near or below parallel spins and wasn't followed up. DFT often gives a metal weak moments that the real one lacks, so this one's may not be real."]}, "run_times": {"this_property": ["r²SCAN relaxation in a fixed cell, 9 runs (12 atoms, 216 k-points, spin-polarised): from 65 s (1 step) to 3.4 min (3 steps) on 16 vCPUs (Intel Xeon), summing to 19 min."]}}